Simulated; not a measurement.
{"formula": "SrGe2As2", "space_group": "R-3m", "property": "orbital make-up of the electronic states", "method": {"name": "r²SCAN+rVV10, with Löwdin's projections of the states", "program": "our DFT code", "known_error": "In our tests on 61 crystals, our DFT code and VASP agreed within 0.05 eV on a centre and 1 point on a share nine times in ten, but another choice of orbitals often changes a share by 10 to 60% of itself, and typically moves a centre by 0.1 eV, or by 0.3 for an early metal's d and 0.7 for a metal's p."}, "notes": ["Our DFT code projects the states on free atoms' orbitals, made orthogonal by Löwdin's method, and our own script averages over energy, so counts and shares are approximate.", "A shell's centre is the mean energy of the middle 80% of its filled states, over all its element's atoms, and its marks are the means around their 10% and 90% points. Its count includes its share of the bonds, so a formally empty shell has one too.", "Energies are from the Fermi level, and states are counted down to −17 eV. A shell may have gaps between its marks, so its centre is a mean and needn't be a level. Weight in a distant band can pull a mark far out, and the centre too.", "Densities of states are of both spins, and are converged to about 5%, except beside narrow peaks and in dips. Those at the Fermi level are averaged over about 0.1 eV, so beside a steep edge they take in its tail.", "The rest of the states lies in shells that aren't named, such as most elements' outer s, or in no orbital, as between the atoms. Most metals' empty p shells aren't projected on, so their neighbours' counts and shares take in part of that weight.", "The empty d shell of Sr is projected on for the shares, and not for the counts.", "The d shell of Sr is wide enough to take in part of the neighbours' states, so its weight at the Fermi level can be too high."], "caution": "The crystal's structure or ground state is in some doubt; see the notes after the results.", "values": {"filled_shells": {"Ge 4s": {"electrons_per_atom": 1.7, "centre_eV": -8.16, "lower_mark_eV": -12.6, "upper_mark_eV": -2.0}, "Ge 4p": {"electrons_per_atom": 2.3, "centre_eV": null, "lower_mark_eV": null, "upper_mark_eV": -1.8}, "As 4s": {"electrons_per_atom": 1.6, "centre_eV": -11.44, "lower_mark_eV": -13.0, "upper_mark_eV": -7.2}, "As 4p": {"electrons_per_atom": 3.9, "centre_eV": -3.4, "lower_mark_eV": -7.2, "upper_mark_eV": -1.5}}, "states_at_the_fermi_level_per_eV_per_atom": 0.015, "mean_states_per_eV_per_atom_in_ranges_from_the_fermi_level": {"−1.5 to 0 eV": 0.17, "−0.3 to 0 eV": 0.033, "0 to 0.3 eV": 0.027, "0 to 1.5 eV": 0.42}, "shares_at_the_fermi_level_percent": {"As 4p": 40, "Ge 4p": 21, "Ge 4s": 20, "As 4s": 9, "Sr 4d": 6, "the rest": 4}, "states_at_the_fermi_level_per_eV_per_atom_of_its_element": {"Sr 4d": 0.004, "Ge 4s": 0.008, "Ge 4p": 0.008, "As 4s": 0.003, "As 4p": 0.015}}, "structure": {"cell": {"a": 4.002, "c": 25.592}, "sites": [["Sr", "3a", 0, 0, 0], ["Ge", "6c", 0, 0, 0.2051], ["As", "6c", 0, 0, 0.4143]], "relaxed_in": "r²SCAN+rVV10", "starting_structure": "a calculated one from the Alexandria database"}, "ground_state": {"method": "r²SCAN+rVV10", "program": "our DFT code", "energy_above_hull_meV_per_atom": 113, "magnetic_order": "none"}, "notes_on_the_results": {"notes": ["Part of Ge 4p lies far down, among the s bands, which pull its lower mark down to −11.1 eV, and can pull its centre too, which comes out at −4.45 eV, so neither is given as a value.", "Within 1.5 eV of the Fermi level the density of states, per eV and atom and averaged over about 0.1 eV, is highest (1.11) at the upper end of that range. Within 1.5 eV of the Fermi level it is lowest (0.009) at +0.05 eV.", "The remaining notes are on the crystal's structure and ground state.", "Another structure of this formula, one built by analogy with a form of BaGe₂As₂, in space group P4_2mc, lies 85 meV per atom below the crystal.", "The ground state's bands, in r²SCAN+rVV10, touch or overlap only slightly, and that functional can close a real gap."]}, "run_times": {"this_property": ["Our DFT code, r²SCAN+rVV10 single point with density of states, 2 runs (5 atoms, 10×10×10 k-mesh, 19×19×19 k-mesh for the density of states): 19 to 21 s each on 16 vCPUs (Intel Xeon).", "Of these, the runs added for the analysis of the shells (methods run: r²SCAN+rVV10) used 5.6 vCPU-minutes.", "Of these, the runs added for the analysis of the Fermi level (methods run: r²SCAN+rVV10) used 5.1 vCPU-minutes.", "A calculation may also rest on runs that weren't added for it."]}}